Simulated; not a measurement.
{"title": "Diffusion of Al through HfN, by Hf vacancies", "series": ["Al in conducting nitrides, on a metal's site", "Guests in HfN, on the Hf site"], "method": "Plane-wave PAW DFT in our DFT code, in a neutral periodic cell of the ideal crystal, of fixed size, at 0 K, with no zero-point energy or spin–orbit coupling. The learned potential PET-OMat-S 1.0 proposed starting structures, and gives none of the values. r²SCAN relaxed them with quicker settings: a 2×2×2 k-mesh, a smearing of 0.2 eV, coarser grids, larger cores for a host's late metals, and plane waves that fade out around 390 eV. r²SCAN's energies are single points at those structures, on a 6×6×6 mesh (interpolated from a coarser one) with that cutoff at 510 eV and a search for lower electronic and magnetic states, and are extrapolated from a smearing of 0.1 eV to none. PBEsol, RPBE and optB86b-vdW gave single points on the coarse mesh, with spin only where r²SCAN has moments and with those structures stretched to each one's own lattice, and take r²SCAN's correction for the mesh. HSE06 did likewise at r²SCAN's lattice, for r²SCAN's lowest form and highest saddle alone, though a hybrid on so coarse a mesh is unreliable in a conductor.", "search": "The potential found 3 forms and tried 25 paths between them. r²SCAN then made 4 relaxations, screened the saddles that could matter by single points, and made 3 climbing-image elastic bands, from bent starts. No saddle's vibrations were calculated. The search allows one vacancy, within 5.8 Å of the guest, and at most one host atom on a wrong site, so it leaves out clusters of vacancies. This is diffusion through the perfect lattice, while in a real film grain boundaries are often much faster.", "definitions": "The migration barrier is the highest saddle of the lowest path found on which the guest can travel without end, over the defect's lowest form. The pair has to travel as a whole, so the vacancy must also get round the guest, or leave it and come back. A binding energy is positive where the two attract. The activation energies are the highest saddle over the lone guest on its site, with and without the cost of making the vacancy, and hold at low temperature while few guests are paired. But where a vacancy costs less than the binding energy, most guests on these sites are paired in equilibrium, so the one with equilibrium vacancies counts from the pair, and equals the migration barrier. Clusters aren't allowed for. A guest that prefers another sort of site has to pay that difference too. A removed host atom goes to a reservoir at either of two limits. Each is where the host meets that pure element (hexagonal close-packed Hf; N₂ gas) or, if that comes first, where the other element's vacancies cost nothing. Each method has its own limits, which are named as in r²SCAN. These are outer bounds, which ignore antisites, the host's other compounds and any that the guest would form. A relaxation volume is by how much the defect would swell a free crystal, and directions are on the conventional cell's three axes.", "known_errors": "Against measurements, the main method's activation energies with equilibrium vacancies, taken at a pure element's chemical potential or midway between the two and not at these records' narrower limits, were 51% off on average (2.25 eV, and at worst 101% too high, for Mo in MoSi₂) for 10 cases in TiC, ZrC, NbC, NiAl, MoSi₂, TiSi₂, CoSi₂ and TiN, and 9 were too high. That misses our mark for the values. The other functionals erred alike. The cell's size and the search's limits explain a part. The rest, which wasn't tested, is probably that real samples are off stoichiometry, and diffuse by clusters of defects or along boundaries. So diffusion in a real film may be many decades faster. The barrier wasn't checked apart from the other terms. In tests, a final mesh 1.6 times as dense moved 9 barriers by 0.01 eV on average (0.4% of their size, and 0.03 eV at most), and 21 vacancies' formation energies by 0.03 eV on average (1.4% of their size, and 0.13 eV at most). Cells of twice the size moved 14 barriers by 0.09 eV on average (3.0% of their size, and 0.39 eV at most), and 12 vacancies' formation energies by 0.07 eV on average (2.3% of their size, and 0.29 eV at most). VASP in our DFT code's place moved 7 barriers by 0.01 eV on average (0.3% of their size, and 0.02 eV at most), and 4 vacancies' formation energies by 0.01 eV on average (0.3% of their size, and 0.02 eV at most). The search can miss a lower path or form. Of 53 routes that a test searched again, twice as hard and with other potentials, 4 ended with a saddle or a resting form over 0.1 eV lower, and 2 with one that much higher, by up to 23% of the barrier. Binding energies are less sure in proportion. The denser mesh moved 7 of them by 0.03 eV on average (9% of their size, and 0.06 eV at most), and the larger cells moved 10 by 0.04 eV (10%, and 0.14 eV at most).", "host": {"name": "HfN", "structure": "rock salt", "space_group": "Fm-3m (225)", "r²SCAN lattice constants, Å": [4.526, 4.526, 4.526], "r²SCAN bulk modulus, GPa": 282, "supercell": "128 sites, at least 12.8 Å from their images", "formation energy, eV per atom": {"r²SCAN": -1.88, "PBEsol": -1.88, "RPBE": -1.46, "optB86b-vdW": -1.88}, "r²SCAN mean Bader charges, e": {"Hf": 2.02, "N": -2.02}, "r²SCAN chemical potentials, in eV from the pure elements'": {"Hf-rich (where N vacancies cost nothing)": {"Hf": -0.43, "N": -3.33}, "N-rich (where Hf vacancies cost nothing)": {"Hf": -1.31, "N": -2.44}}}, "values": {"migration barrier, eV": {"r²SCAN": 4.32, "PBEsol": 4.47, "RPBE": 3.92, "optB86b-vdW": 4.34, "HSE06": 4.49}, "vacancy's formation energy, eV": {"against pure Hf": {"r²SCAN": 1.31, "PBEsol": 2.24, "RPBE": 1.14, "optB86b-vdW": 1.97}, "Hf-rich (where N vacancies cost nothing)": {"r²SCAN": 0.89, "PBEsol": 1.9, "RPBE": 0.77, "optB86b-vdW": 1.66}, "N-rich (where Hf vacancies cost nothing)": {"r²SCAN": 0.0, "PBEsol": 0.0, "RPBE": 0.0, "optB86b-vdW": 0.0}}, "activation energy with equilibrium vacancies, eV": {"Hf-rich (where N vacancies cost nothing)": {"r²SCAN": 4.94, "PBEsol": 6.11, "RPBE": 4.45, "optB86b-vdW": 5.75}, "N-rich (where Hf vacancies cost nothing)": {"r²SCAN": 4.32, "PBEsol": 4.47, "RPBE": 3.92, "optB86b-vdW": 4.34}}, "binding energy of the lowest pair, eV": {"r²SCAN": 0.27, "PBEsol": 0.26, "RPBE": 0.24, "optB86b-vdW": 0.25}, "activation energy at a fixed concentration of vacancies, eV": {"r²SCAN": 4.05, "PBEsol": 4.21, "RPBE": 3.68, "optB86b-vdW": 4.09}, "r²SCAN binding energy of a pair 5.54 Å apart, partly with the quicker settings, eV": -0.04, "the path's highest hop that moves the guest": {"in which": "the guest moves 2.78 Å", "its top over the lowest pair, eV": {"r²SCAN": 1.98, "PBEsol": 2.09, "RPBE": 1.79, "optB86b-vdW": 2.01}}, "directions": "That barrier is for travel in all three dimensions.", "agreement": "r²SCAN, PBEsol, RPBE and optB86b-vdW put the migration barrier from 3.92 to 4.47 eV, a spread of 13% of r²SCAN's value."}, "rates": {"about": "Each is log₁₀ of a rate in s⁻¹, as ν exp(−E/kT) with that functional's energy. ν is 3.4 THz, the frequency in a sine-shaped well of the limiting hop's r²SCAN height, length and mass. That leaves out the entropy and the number of equivalent hops, which can add two or more decades, and an error of 0.1 eV is 0.75 decades at 400 °C.", "one pair's passages over the highest saddle": {"100 °C": {"r²SCAN": -45.8, "PBEsol": -47.8, "RPBE": -40.5, "optB86b-vdW": -46.1}, "400 °C": {"r²SCAN": -19.8, "PBEsol": -20.9, "RPBE": -16.9, "optB86b-vdW": -20.0}, "800 °C": {"r²SCAN": -7.8, "PBEsol": -8.4, "RPBE": -5.9, "optB86b-vdW": -7.9}}}, "the lowest form, in r²SCAN": {"form": "The guest is on a site of Hf, 0.01 Å from its centre. Empty site: Hf (4.5 Å from the guest).", "guest's nearest atoms' distances, Å": {"N": [2.0, 2.11, 2.15, 2.15, 2.16, 2.16]}, "guest's Bader charge, e": 2.52, "guest's Bader volume, Å³": 3.7, "guest's moment, μB": 0.0, "relaxation volume, Å³": -7.8, "atoms around the guest (x y z from it, Å)": "N 2.00 0.00 0.00; N -2.11 0.00 0.00; N -0.01 -2.15 0.00; N -0.01 0.00 -2.15; N -0.01 0.00 2.16; N -0.01 2.16 0.00; Hf -0.01 -2.24 2.25; Hf -0.01 2.25 -2.25; Hf 2.29 -2.21 0.00; Hf 2.29 0.00 -2.21; Hf -0.01 -2.25 -2.25; Hf 2.29 0.00 2.21; Hf 2.29 2.22 0.00; Hf -0.01 2.26 2.26; Hf -2.26 0.00 2.26; Hf -2.26 2.26 0.00; Hf -2.26 -2.26 0.00; Hf -2.26 0.00 -2.26"}, "the highest saddle, in r²SCAN": {"on a hop in which": "an atom of Hf moves 3.05 Å", "that atom's nearest atoms' distances, Å": {"N": [1.96, 2.04, 2.18, 2.18]}, "guest's nearest atoms' distances, Å": {"N": [1.89, 2.01, 2.02, 2.19, 2.23]}, "guest's Bader charge, e": 2.43, "guest's Bader volume, Å³": 3.9, "guest's moment, μB": 0.0, "relaxation volume, Å³": 1.1, "atoms around the guest (x y z from it, Å)": "N 0.13 -0.12 1.88; N -1.99 -0.11 -0.31; N 0.12 1.99 -0.32; N 0.20 -2.15 -0.37; N 2.19 -0.19 -0.36; Hf 1.20 -1.17 -2.04; N -0.09 0.10 -2.81; Hf -2.17 -0.13 1.96; Hf 0.14 2.18 1.96; Hf -2.13 2.14 -0.35; Hf 0.15 -2.42 1.92; Hf 2.44 -0.13 1.92; Hf -2.08 -2.38 -0.39; Hf 2.39 2.09 -0.38; Hf -2.17 -0.16 -2.61; Hf 0.16 2.18 -2.60"}, "path": {"about": "Energies here are r²SCAN's with the quicker settings, over form A, which is the lowest with the final ones. These hops can be repeated without end, and each round advances the guest by 1.6 Å along [1 -1 0] on average.", "forms": {"A": {"energy, eV": 0.0, "form": "The guest is on a site of Hf, 0.01 Å from its centre. Empty site: Hf (4.5 Å from the guest)."}, "B": {"energy, eV": 0.42, "form": "The guest is on a site of Hf, 0.21 Å from its centre. Empty site: Hf (3.0 Å from the guest)."}}, "hops": [{"from": "B", "to": "B", "in which": "an atom of Hf moves 3.05 Å", "top, eV": 4.42}, {"from": "B", "to": "B", "in which": "the guest moves 2.78 Å", "top, eV": 1.97}]}, "run_times": ["r²SCAN relaxation of the perfect supercell, in our DFT code (128 atoms): 129 s on 16 vCPUs (AMD EPYC).", "r²SCAN single points at the full cutoff, on the fine mesh with a search for lower electronic states, and on the coarse mesh, in our DFT code (128 atoms): 49 s on one H100.", "single points in PBEsol, RPBE, optB86b-vdW, in our DFT code, 4 runs (127 to 128 atoms): 206 to 1,191 s each on 8 vCPUs (AMD EPYC).", "relaxations of a reference crystal or molecule in each functional, in our DFT code, 8 runs (1 to 2 atoms): 6 to 23 s each on 8 vCPUs (AMD EPYC, Intel Xeon).", "a search for forms and paths with the learned potential PET-OMat-S 1.0, which only proposes structures (127 atoms): 482 s on 8 vCPUs (AMD EPYC).", "a stretch of the search for the lowest path, which is many r²SCAN relaxations and elastic bands, in our DFT code, 2 runs (127 atoms): 2 to 2,881 s each on 16 vCPUs (AMD EPYC, Intel Xeon).", "r²SCAN single points at the full cutoff, on the fine mesh with a search for lower electronic states, and on the coarse mesh, in our DFT code, 5 runs (127 to 128 atoms): 747 to 2,164 s each on 32 vCPUs (AMD EPYC, Intel Xeon).", "single points in HSE06, in our DFT code (127 atoms): 89 s on one H200.", "a search for single sites' forms with the learned potential PET-OMat-S 1.0, which only proposes structures, 2 runs (127 to 128 atoms): 103 to 274 s each on 4 vCPUs (AMD EPYC, Intel Xeon).", "r²SCAN relaxations of one site, in our DFT code, 2 runs (127 to 128 atoms): 121 to 143 s each on 8 vCPUs (AMD EPYC)."]}